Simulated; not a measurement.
{"formula": "CoGeF6", "space_group": "R-3", "property": "band gap and magnetic moments under pressure", "method": {"name": "r²SCAN+U (U = 2.3 eV on Co), from cells of slightly less and more volume with the shape and atoms relaxed, at 0 K", "program": "dft", "known_error": "In our tests of r²SCAN on nine mostly stiff crystals without moments, the gap's dE/d ln V was on average 1.0 eV from the measured one and its dE/dP 7 meV per GPa, though a soft crystal's error per GPa can be many times that, and those tests say nothing of a magnet's slopes."}, "notes": ["The remaining notes are on the crystal's structure and ground state.", "In our tests on five chlorides and bromides, the gap in r²SCAN with a U was up to 1.5 eV too narrow. We have tested no fluoride, whose gap may be several eV too narrow.", "r²SCAN+U can choose the wrong magnetic order, or give one to a crystal that really has none."], "caution": "Some of these results are doubtful; see the notes after them.", "structure": {"cell": {"a": 4.989, "c": 13.224}, "sites": [["Co", "3a", 0, 0, 0], ["Ge", "3b", 0, 0, 0.5], ["F", "18f", 0.0256, 0.386, 0.2452]], "relaxed_in": "r²SCAN+U (U = 2.3 eV on Co)", "starting_structure": "a calculated one, made by putting other elements into a structure from the Materials Project or the Crystallography Open Database and relaxing it with the learned potential PET-OMat"}, "values": {"gap_slope_with_pressure_meV_per_GPa": -3.7, "gap_slope_with_log_volume_eV": 0.12, "least_direct_gap_slope_with_log_volume_eV": 0.33, "log_moment_slope_with_log_volume": -0.01, "hydrostatic_bulk_modulus_GPa": 31.4}, "ground_state": {"method": "r²SCAN+U", "program": "dft", "energy_above_hull_meV_per_atom": 0, "band_gap_eV": 4.11, "magnetic_order": "antiferromagnetic"}, "notes_on_the_results": {"notes": ["With 2% less and more volume (steps of 0.02 in ln V), and the shape and atoms relaxed, in the same magnetic order, the pressure changes by +0.69 and −0.57 GPa, which is a bulk modulus of 31.4 GPa. Each 1% of volume changes a by 0.51% and c by −0.02%.", "The r²SCAN+U gap changes by −3 meV when squeezed and by +2 meV when stretched, so dE/d ln V is 0.12 eV and dE/dP is −3.7 meV per GPa.", "The least direct gap changes by −7 meV when squeezed and by +6 meV when stretched, so its dE/d ln V is 0.33 eV and its dE/dP is −10.7 meV per GPa.", "The integral of the spin density's size, which is 0.38 μB per atom, changes by +0.02% when squeezed and by −0.02% when stretched, so d ln m/d ln V is −0.01.", "A slope of under 1 eV in the volume is within the method's error, so even its sign is unsure."]}, "run_times": {"this_property": ["r²SCAN+U relaxation in a fixed cell, 7 runs (16 atoms, 242 k-points, spin-polarised): from 14 s (2 steps) to 24 s (4 steps) on 16 vCPUs (AMD EPYC), summing to 2.3 min.", "r²SCAN+U single point with band energies, 3 runs (16 atoms, 242 k-points, bands at 33 k-points, spin-polarised): 10 to 20 s each on 16 vCPUs (AMD EPYC), summing to 43 s.", "Together these used 48 vCPU-minutes."]}}